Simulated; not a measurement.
{"formula": "Gd2WO6", "space_group": "P2_12_12_1", "property": "surface energy and band edges", "of": {"face": "(0 0 1)", "termination": "O, with O at 0.54 Å, O at 0.82 Å and W at 1.10 Å beneath it as cut"}, "method": {"name": "r²SCAN on a slab, with HSE06 for the band edges that are marked so", "program": "dft", "known_error": "Magnets with a gap are untested, and on ten faces of other crystals ionisation energies were on average 0.8 eV too low in r²SCAN and 0.4 eV off in HSE06, and up to 1.7 and 1.1 too low."}, "notes": ["The slab was started in the crystal's magnetic order, and no other was tried at the face.", "The band edges are the crystal's own, and leave out the face's states in the gap.", "The moments are sizes, for each element's outermost atoms, however deep those lie. Each is within a sphere whose radius is about 0.4 of its atom's shortest bond, so a change in that bond at the face changes the value by that alone.", "The cut isn't flat, but goes round some atoms.", "The cut breaks 8.3 Gd–O (2.34 to 2.37 Å) and 4.1 W–O (1.85 Å) bonds per nm², for the two new faces together.", "The slab's atoms weren't shaken in DFT, so any distortion that orders the orbitals at the face may have been missed. In our tests with a U on six faces whose ions have a choice of orbitals, shaking lowered two surface energies, by 12 and 23%.", "The slab is bare and stoichiometric. A learned potential (PET-OMat, with Tb for Gd) chose its cut and starting positions, from which r²SCAN relaxed it, with its middle held. A reconstruction may have been missed.", "The values leave out spin–orbit coupling.", "The remaining notes are on the crystal's structure and ground state.", "A real form can lie above another if it is made at high pressure or temperature. DFT can also misrank two forms, as r²SCAN puts rutile above anatase, and hcp Co above bcc.", "In a wide-gap oxide of Ti, V, Nb, Ta, Mo or W, the gap in r²SCAN is typically 0 to 15% below the measured edge of absorption, by our tests.", "r²SCAN can choose the wrong magnetic order, or give one to a crystal that really has none."], "caution": "Some of these results are doubtful; see the notes after them.", "values": {"surface_energy_J_per_m2": 1.17, "ionisation_energy_eV": 7.9, "electron_affinity_eV": 4.09, "ionisation_energy_hse06_eV": 8.71, "electron_affinity_hse06_eV": 3.76, "gap_at_face_eV": 3.26, "filled_surface_states_above_valence_top_eV": 0.55, "tensile_surface_stress_averaged_over_directions_N_per_m": 0.3, "outer_atoms_move_out_from_slab_middle_A": {"O": 0.44}, "moment_within_spheres_of_topmost_atoms_μB": {"Gd": 6.75}, "their_moment_within_spheres_in_the_crystal_μB": {"Gd": 6.87}}, "structure": {"cell": {"a": 5.286, "b": 9.15, "c": 10.015}, "sites": [["Gd", "4a", 0.0218, 0.1037, 0.4648], ["Gd", "4a", 0.0342, 0.2194, 0.8711], ["W", "4a", 0.0405, 0.4954, 0.3482], ["O", "4a", 0.077, 0.8464, 0.0288], ["O", "4a", 0.1731, 0.9519, 0.2924], ["O", "4a", 0.1872, 0.6364, 0.8201], ["O", "4a", 0.1897, 0.6383, 0.2379], ["O", "4a", 0.226, 0.112, 0.0668], ["O", "4a", 0.2495, 0.5897, 0.492]], "relaxed_in": "r²SCAN", "starting_structure": "a calculated one from the Materials Project", "slab": {"atoms": 108, "thickness_A": 30.0, "surface_cell": {"a": 5.29, "b": 9.15, "gamma": 90.0}}}, "ground_state": {"method": "r²SCAN", "program": "dft", "energy_above_hull_meV_per_atom": 8, "magnetic_order": "antiferromagnetic", "kind_of_order_is_decided_in_this_method": false}, "notes_on_the_results": {"notes": ["Relaxing moves O atoms by up to 1.4 Å, so the values are of a face that has rearranged, and may no longer end as it was cut.", "The remaining notes are on the crystal's structure and ground state.", "The crystal lies 8 meV per atom above another structure of this formula, one built by analogy with a form of Sm₂WO₆, in space group P2/c.", "The magnetic order is undecided, since the lowest states are too close to rank with confidence."]}, "run_times": {"this_property": ["The learned potential PET-OMat, first guess at the structure, which DFT may not use (36 atoms): 12 s on 4 vCPUs (AMD EPYC).", "The learned potential PET-OMat, screening and relaxations of candidate slabs, 4 runs: from 1.7 min (at most 96 atoms, 1 face) to 9.0 min (at most 200 atoms, 8 faces) on 16 vCPUs, summing to 16 min.", "r²SCAN relaxation in a fixed cell, 8 runs (spin-polarised, cell with vacuum): from 2.5 min (72 atoms, 8 k-points, 8 steps) to 9.7 min (180 atoms, 4 k-points, 7 steps) on 16 vCPUs (AMD EPYC), summing to 42 min.", "r²SCAN single point, 15 runs (spin-polarised): from 25 s (36 atoms, 24 k-points) to 4.9 min (180 atoms, 4 k-points, cell with vacuum) on 16 vCPUs (AMD EPYC), summing to 28 min.", "r²SCAN single point with band energies, 6 runs (spin-polarised): from 21 s (36 atoms, 12 k-points, bands at 1 k-point) to 16 min (180 atoms, 4 k-points, bands at 14 k-points, cell with vacuum) on 16 vCPUs (AMD EPYC), summing to 47 min.", "HSE06 single point with band energies (36 atoms, 12 k-points, bands at 2 k-points, spin-polarised): 2.7 min on 16 vCPUs (AMD EPYC).", "HSE06 single point, 4 runs (spin-polarised, cell with vacuum): from 71 min (72 atoms, 6 k-points) to 3.3 h (108 atoms, 2 k-points) on 32 vCPUs, summing to 8.5 h.", "Together these used 310 vCPU-hours.", "These runs were for 4 cuts of its faces together."]}}